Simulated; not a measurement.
{"formula": "Pt2Al3", "space_group": "P-3m1", "property": "electric field gradients and quadrupole couplings", "method": {"name": "r²SCAN", "program": "dft", "known_error": "In our tests on 74 crystals, 83 quadrupole couplings of various elements lay typically 10% from the measured ones, and within 25% four times in five, though small ones can be far off."}, "notes": ["The gradients are for atoms at rest. Vzz is the tensor's principal value of largest size. A coupling is the size of eQVzz/h, for the isotope's tabulated quadrupole moment Q (Stone, IAEA, INDC(NDS)-0833, 2021). A site's number counts its element's sites in the structure's order.", "Spin–orbit coupling is left out, which can move the gradients at and beside Pt. In our tests it moved some heavy elements' by next to nothing, and Bi's in Bi₂Se₃ by over half."], "caution": "The crystal's structure or ground state is in some doubt; see the notes after the results.", "values": {"sites": {"Pt": {"Vzz_1e21_V_per_m2": null}, "Al1": {"Vzz_1e21_V_per_m2": 4.15, "asymmetry": 0.0, "Vzz_axis": "along c", "isotope": "27Al", "quadrupole_coupling_size_MHz": 14.7, "highest_NQR_line_MHz": 4.41}, "Al2": {"Vzz_1e21_V_per_m2": -2.3, "asymmetry": 0.0, "Vzz_axis": "along c (towards a neighbouring Pt)", "isotope": "27Al", "quadrupole_coupling_size_MHz": 8.14, "highest_NQR_line_MHz": 2.44}}}, "structure": {"cell": {"a": 4.208, "c": 5.196}, "sites": [["Pt", "2d", "1/3", "2/3", 0.1661], ["Al", "1a", 0, 0, 0], ["Al", "2d", "1/3", "2/3", 0.647]], "relaxed_in": "r²SCAN", "starting_structure": "a calculated one from the Materials Project"}, "ground_state": {"method": "r²SCAN", "program": "dft", "energy_above_hull_meV_per_atom": 0, "magnetic_order": "none"}, "notes_on_the_results": {"notes": ["In 10²¹ V/m², Vzz comes out as −2.58 (asymmetry 0.00) at Pt. That isn't given as a value, since it's what is left of large parts that cancel, on which our codes have disagreed.", "By Löwdin's projections, Al1's p orbital along the axis of Vzz holds 0.55 electrons, and the two across it 0.84 each on average; Al2's p orbital along the axis of Vzz holds 0.84 electrons, and the two across it 0.68 each on average. These counts move charge from anions to cations, so they compare only between sites with like neighbours, and to about 0.03 electron. They can explain a change of tens of percent in a gradient, but no smaller one.", "The remaining notes are on the crystal's structure and ground state.", "Learned potentials relaxed some other structures of this formula and put them higher, and DFT didn't calculate them, so one may still be lower."]}, "run_times": {"this_property": ["r²SCAN single point with electric field gradients (5 atoms, 5,808 k-points): 5 s on 16 vCPUs (AMD EPYC).", "r²SCAN single point with electric field gradients (5 atoms, 2,250 k-points): 8 s on 4 vCPUs (AMD EPYC).", "r²SCAN single point (5 atoms, 1,152 k-points): 7 s on 4 vCPUs (AMD EPYC).", "Together these used 2.3 vCPU-minutes."]}}